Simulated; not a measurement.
{"formula": "Ta6AlSn", "space_group": "Pm-3", "property": "optical response and colour of a metal", "method": {"name": "r²SCAN", "program": "dft", "known_error": "In our tests on 21 metals, its reflectance near 633 nm missed the measured one by 4 percentage points in the median, but by 19 to 28 in copper, TiN and AuAl₂, and in an earlier test by 38 in VN."}, "notes": ["The spectrum is that of independent particles, without local fields or spin–orbit coupling. The free electrons' damping isn't calculated, but taken as 0.1 eV. The transitions between bands are smeared by 0.1 eV, and their lifetimes, which would smooth peaks and dips, are left out.", "A reflectance is a flat surface's at normal incidence, and the colour is that of its mirror reflection in daylight. They and ε are means over polarisations. The film is free-standing and has that mean ε, and the sunlight is AM1.5G. The sphere is far smaller than the wavelength, and a value for a range is a mean over photon energy.", "The lowest plasmon is taken as the first energy at which ε₁ rises through zero with an ε₂ under 2, or under 5 if that zero is sharp. The strongest peak of energy loss can lie far higher. Over 8 eV ε₁ often grazes zero, so the plasmon can be many eV wide, and another zero could have counted. Its energy hasn't been tested against measurement.", "The remaining notes are on the crystal's structure and ground state.", "r²SCAN puts grey tin, the reference for Sn, about 0.1 eV per atom too far below white tin, the metal (against the real difference in Mehl et al., arXiv:2010.07168). So a metal's formation energy can be about 0.1 eV too high for each Sn atom, as our fit to measured intermetallics also finds, with a wide scatter. That changes its energy above the hull only where elemental Sn is a competing phase."], "structure": {"cell": {"a": 5.241}, "sites": [["Ta", "6f", 0.2464, 0, 0.5], ["Al", "1a", 0, 0, 0], ["Sn", "1b", 0.5, 0.5, 0.5]], "relaxed_in": "r²SCAN", "starting_structure": "a guess, made by putting other elements into a known structure and scaling its cell"}, "values": {"unscreened_plasma_energy_of_free_electrons_eV": 4.14, "lowest_plasmon_eV": 19.51, "interband_onset_eV": null, "reflectance_percent": {"450 nm": 54, "550 nm": 58, "633 nm": 56, "650 nm": 56}, "permittivity_at_633_nm": {"ε1": 4.3, "ε2": 27}, "interband_ε2": {"0.5 eV": 70, "0.75 eV": 45, "1 eV": 23, "1.25 eV": 25, "1.5 eV": 27, "2 eV": 26, "3 eV": 16, "5 eV": 11}, "colour_CIELAB": {"L*": 80, "a*": -2, "b*": 3, "C*": 4}, "sunlight_absorbed_by_an_opaque_piece_percent": 41, "daylight_through_a_10_nm_film_percent": 17, "absorption_of_a_small_sphere_in_water_um2_per_um3": {"400 to 700 nm": 12, "700 to 1350 nm": 4.9}, "mean_interband_ε2_from_800_to_2500_nm": 33}, "ground_state": {"method": "r²SCAN", "program": "dft", "energy_above_hull_meV_per_atom": 61, "magnetic_order": "none"}, "notes_on_the_results": {"notes": ["The mean ε₁ first rises through zero at 1.11 eV, but with an ε₂ of 22 that is too damped to count as a plasmon. The lowest zero that is sharp, or has little loss, is the plasmon at 19.51 eV.", "Up to 8 eV, the mean ε₂ of the transitions between bands has local peaks of 29 at 1.6 eV and 13 at 5.2 eV. It is already over 1 at 0.3 eV, the lowest energy that is looked at, so no onset is given. A clear window, in which it stays under 1 just above the plasmon, is looked for only where the plasmon lies under 5 eV.", "Between 0.5 and 5 eV, a small sphere of it in water absorbs with its most prominent peak at 4.64 eV, where its cross-section for each volume is 47 μm² per μm³ and ε is −0.50 + 9.8i. The sphere's plasmon needs ε₁ near −3.5 and a small ε₂."]}, "run_times": {"this_property": ["r²SCAN single point with independent-particle optics (8 atoms, 432 k-points, 122 bands, k·p interpolation between the k-points): 36 s on 4 vCPUs (AMD EPYC)."]}}